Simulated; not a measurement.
{"formula": "SrV2TeO8", "space_group": "C2/m", "property": "band gap", "method": {"name": "HSE06, without phonons or spin–orbit coupling, but for the values that name the coupling", "program": "dft", "known_error": "In our tests on 25 oxides of early transition metals to which it gave 2 to 4 eV, HSE06 missed the measured gap, mostly an edge of absorption, by 0.4 eV on average, and was usually too wide."}, "notes": ["The change that spin–orbit coupling makes to the gap is from HSE06 made self-consistent with it.", "Coordinates of k are in the reciprocal axes of the conventional cell."], "caution": "The crystal's structure or ground state is in some doubt; see the notes after the results.", "structure": {"cell": {"a": 8.666, "b": 5.786, "c": 7.491, "beta": 91.66}, "sites": [["Sr", "2a", 0, 0, 0], ["V", "4i", 0.3701, 0, 0.7271], ["Te", "2c", 0, 0, 0.5], ["O", "4i", 0.2409, 0, 0.5507], ["O", "4i", 0.284, 0, 0.9199], ["O", "8j", 0.0189, 0.2463, 0.2851]], "relaxed_in": "r²SCAN", "starting_structure": "a calculated one from the Alexandria database"}, "values": {"band_gap_eV": 2.58, "gap_type": "indirect", "valence_top_at": "Γ", "conduction_bottom_at": "zone-boundary point k = (1, 0, 0)", "least_direct_gap_eV": 2.94, "least_direct_gap_at": "zone-boundary point k = (1, 0, −0.5)", "band_gap_with_spin_orbit_eV": 2.54, "least_direct_gap_with_spin_orbit_eV": 2.89}, "ground_state": {"method": "r²SCAN", "program": "dft", "energy_above_hull_meV_per_atom": 60, "band_gap_eV": 1.82, "band_gap_with_spin_orbit_eV": 1.79, "magnetic_order": "none"}, "notes_on_the_results": {"notes": ["The remaining notes are on the crystal's structure and ground state.", "The crystal lies 60 meV per atom above another structure of this formula, in space group P-1."]}, "run_times": {"this_property": ["HSE06 single point with band energies (12 atoms, 48 k-points, bands at 5 k-points): 16 s on 16 vCPUs (AMD EPYC).", "HSE06 single point (12 atoms, 24 k-points): 9 s on 16 vCPUs (AMD EPYC).", "HSE06+SOC single point (12 atoms, 24 k-points): 47 s on 16 vCPUs (AMD EPYC).", "Together these used 19 vCPU-minutes."]}}